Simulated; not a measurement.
{"formula": "Cd4P2I3", "space_group": "Pbca", "property": "an insulator's band gap by Slater's half-occupation idea, a semilocal stand-in for GW", "method": {"name": "the DFT-1/2 method, starting from the crystal as relaxed in r²SCAN+rVV10", "program": "VASP 6.6.1; Quantum ESPRESSO 7.5 for the free atoms' tabulated potentials", "run_in": "PBEsol-1/2", "in_general": "Ferreira, Marques and Teles's method (2008) adds to PBEsol the change in an atom's potential on losing half an electron, cut off to give the widest gap. It is self-consistent, without spin–orbit coupling. Against Tran and Blaha's measured gaps (2017), ours average 0.3 eV too wide for 32 semiconductors (at worst 1.0), and too narrow for five wide-gap oxides (0.5), seven wide-gap halides (1.0), and copper(I) oxide and halides (0.9). Quantum ESPRESSO's atomic code gives that change in the potential, and VASP the levels. Our own scripts trim the change, add it to the PAW data, choose the shells and radii, and find the band edges.", "caveats": ["Its base functional and its rule for d shells were kept here partly because the alternatives overshot measured gaps further, and this crystal may have been among those compared."]}, "structure": {"cell": {"a": 12.62, "b": 12.927, "c": 12.706}, "sites": [["Cd", "8c", 0.0418, 0.2142, 0.0709], ["Cd", "8c", 0.0879, 0.0614, 0.791], ["Cd", "8c", 0.0941, 0.516, 0.9288], ["Cd", "8c", 0.203, 0.5908, 0.5759], ["P", "8c", 0.0531, 0.5467, 0.4515], ["P", "8c", 0.0957, 0.1026, 0.5971], ["I", "8c", 0.0628, 0.7468, 0.6756], ["I", "8c", 0.1842, 0.0765, 0.2457], ["I", "8c", 0.2472, 0.6808, 0.9288]], "relaxed_in": "r²SCAN+rVV10", "starting_structure": "a measured one from the Crystallography Open Database"}, "values": {"band_gap_in_PBEsol-1/2_in_eV": 2.0, "excess_of_the_least_direct_gap_over_the_band_gap_in_PBEsol-1/2_in_eV": 0}, "notes_on_the_results": {"notes": ["Band gap in PBEsol-1/2, by VASP, on the structure that r²SCAN+rVV10 gave: 2.00 eV, direct, at Γ.", "In plain PBEsol, the valence top's projection on the atoms' orbitals is 35% I p, 34% P p, 12% Cd s and 11% Cd p. Half an electron was taken from I 5p. A quarter of an electron was taken from P 3p, since its atoms are bonded to corrected atoms and share the hole with them.", "The radii were scanned on a coarser k-mesh, where plain PBEsol gives a gap of 1.50 eV. Each shell was scanned with the other kept shells corrected. With I 5p's potential cut off at 1.62, 1.89 and 2.22 Å, the gap is 1.95, 2.01 and 1.95 eV, against 1.60 without it, so 1.89 Å was taken. With P 3p's potential cut off at 2.02, 2.37 and 2.77 Å, the gap is 1.97, 2.01 and 1.98 eV, against 1.63 without it, so 2.38 Å was taken, at the peak of a curve through those.", "With the correction, the projection is 46% P p, 16% I p, 15% Cd p and 13% Cd s at the valence top, and 48% Cd s and 25% P s at the conduction bottom.", "Band gap in r²SCAN+rVV10 itself, by our DFT code in the ground state: 1.98 eV, direct, at Γ."]}, "run_times": {"this_calculation": ["VASP, PBEsol-1/2 ground state and band-edge search, with the coarser runs that choose the correction (72 atoms, 4 k-points): 2.9 h on 60 vCPUs (Intel Xeon)."]}}